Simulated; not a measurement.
{"formula": "Sc5BTe4", "space_group": "I4/m", "property": "electric field gradients and quadrupole couplings", "method": {"name": "r²SCAN", "program": "dft", "known_error": "In our tests on 74 crystals, none a known magnet or with a U, 83 quadrupole couplings lay typically 10% from the measured ones, but small ones can be far off, and in four salts with nearly degenerate d orbitals Fe's Mössbauer splittings were mostly 1.6 to 3 times too large."}, "notes": ["The gradients are for atoms at rest. Vzz is the tensor's principal value of largest size. A coupling is the size of eQVzz/h, for the isotope's tabulated quadrupole moment Q (Stone, IAEA, INDC(NDS)-0833, 2021). A site's number counts its element's sites in the structure's order.", "Spin–orbit coupling is left out, which can move the gradients at and beside Te. In our tests it moved some heavy elements' by next to nothing, and Bi's in Bi₂Se₃ by over half.", "The gradients are those of the magnetic state, whose order, uneven filling of the orbitals or slight distortion can give a site a gradient or an asymmetry that the structure's symmetry forbids. Where it makes a site's atoms differ, the largest is given. An NQR line leaves out the hyperfine field of that order, which would split it."], "caution": "Some of these results are doubtful; see the notes after them.", "values": {"sites": {"Sc1": {"Vzz_1e21_V_per_m2": -2.51, "asymmetry": 0.0, "isotope": "45Sc", "quadrupole_coupling_size_MHz": 13.4, "highest_NQR_line_MHz": 2.87}, "Sc2": {"Vzz_1e21_V_per_m2": -2.51, "asymmetry": 0.07, "isotope": "45Sc", "quadrupole_coupling_size_MHz": 13.4, "highest_NQR_line_MHz": 2.86}, "B": {"Vzz_1e21_V_per_m2": 0.93, "asymmetry": 0.0, "Vzz_axis": "along c", "isotope": "11B", "quadrupole_coupling_size_MHz": 0.917, "highest_NQR_line_MHz": 0.458}, "Te": {"Vzz_1e21_V_per_m2": 4.97, "asymmetry": 0.04}}}, "structure": {"cell": {"a": 9.15, "c": 5.693}, "sites": [["Sc", "2a", 0, 0, 0], ["Sc", "8h", 0.2574, 0.4144, 0], ["B", "2b", 0, 0, 0.5], ["Te", "8h", 0.0917, 0.6939, 0]], "relaxed_in": "r²SCAN", "starting_structure": "a guess, made by putting other elements into a known structure and scaling its cell"}, "ground_state": {"method": "r²SCAN", "program": "dft", "energy_above_hull_meV_per_atom": 54, "magnetic_order": "antiferromagnetic"}, "notes_on_the_results": {"notes": ["By Löwdin's projections, B's p orbital along the axis of Vzz holds 0.93 electrons, and the two across it 1.02 each on average. These counts move charge from anions to cations, so they compare only between sites with like neighbours, and to about 0.03 electron. In our tests an imbalance of under 0.2 electron followed the gradient poorly.", "At Sc1, Sc2 and Te, a coarser mesh of k-points may change the gradient by up to a quarter, or by 0.04 × 10²¹ V/m² where it is small.", "The remaining notes are on the crystal's structure and ground state.", "Only some starts reach its moments, and DFT often gives such a metal moments that the real one lacks, so this one's may not be real."]}, "run_times": {"this_property": ["r²SCAN single point with electric field gradients, 2 runs (20 atoms, spin-polarised): 87 s (180 k-points) and 98 s (400 k-points) on 16 vCPUs (AMD EPYC).", "r²SCAN single point (20 atoms, 180 k-points, spin-polarised): 96 s on 16 vCPUs (AMD EPYC).", "Together these used 75 vCPU-minutes."]}}